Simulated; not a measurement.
{"series": "A molecule parts over two of the surface's atoms (the etchant: HX; the proton's relay: none; the surface: bare GaAs(110); the earlier steps: 2 × HX on one As; the atoms to which its halves are drawn: Ga and AsH₂)", "what_changes": "the halogen X", "about": "These values are gathered from the members' own records, and the series may have further members that aren't given here. A pair of members is compared in the methods that have both. The methods disagree on it if two put it in opposite orders, each by more than any stated margin, and it's otherwise too close to tell if one is within that margin. Signs are counted likewise. A percentage is null where the mean size is within the margin. Agreement between methods doesn't show that they're right.", "quantities": [{"quantity": "the barrier from the lowest earlier minimum on the surface to the saddle, in eV", "methods_and_checks": ["Plane-wave PAW DFT on slabs in VASP 6.6.1, with no zero-point terms. A learned potential proposed the structures, r²SCAN+rVV10 converged them, and any other method is a single point on those. This sort of step hasn't been checked against measurements. Where 17 saddles from the same search were set against experiments, mostly for small molecules on silicon and metals, r²SCAN+rVV10's energy from the gas was off by 0.38 eV on average (70% of their mean size), and too low in 16. These checks, and any counts of repeated searches, are from calculations in our DFT code, another code. The quickest 26 of 28 steps that were searched afresh in both codes had the same sort of outcome, though in one a search found only a part of the path. Their r²SCAN+rVV10 barriers and other energies differed by a mean 0.018 eV (under 2%), and by at most 0.05 eV but for two reaction energies (0.13 and 0.28 eV), whose searches probably found different products. The other 2 weren't compared. RPBE has no dispersion term, so can put a state that dispersion binds, as it does a large adsorbed molecule, far too high. The methods' agreement is therefore also counted without it."], "members": [{"member": "F", "note": "Its own record lists a doubt.", "r²SCAN+rVV10": 0.08, "HSE06-D3(BJ)": 0.12, "rev-vdW-DF2": 0.09, "RPBE": 0.15}, {"member": "Cl", "note": "Its own record lists a doubt.", "r²SCAN+rVV10": 0.74, "HSE06-D3(BJ)": 0.87, "rev-vdW-DF2": 0.65, "RPBE": 0.7}, {"member": "Br", "note": "Its own record lists a doubt. It counts from the gas bound at another site.", "r²SCAN+rVV10": 0.44, "HSE06-D3(BJ)": 0.46, "rev-vdW-DF2": 0.43, "RPBE": 0.32}], "agreement": {"margin": 0.03, "all methods but RPBE": {"on_each_member's_sign": {"agree": 3, "disagree": 0}, "on_each_pair's_order": {"agree": 3, "disagree": 0}}, "all methods": {"on_each_member's_sign": {"agree": 3, "disagree": 0}, "on_each_pair's_order": {"agree": 3, "disagree": 0}}, "HSE06-D3(BJ) against r²SCAN+rVV10": {"on_each_member's_sign": {"agree": 3, "disagree": 0}, "on_each_pair's_order": {"agree": 3, "disagree": 0}, "mean_difference": 0.0633, "mean_absolute_difference_as_percent_of_the_mean_size": 15.1, "mean_absolute_difference_in_changes_between_members_as_percent_of_their_mean_size": 16.7}, "rev-vdW-DF2 against r²SCAN+rVV10": {"on_each_member's_sign": {"agree": 3, "disagree": 0}, "on_each_pair's_order": {"agree": 3, "disagree": 0}, "mean_difference": -0.03, "mean_absolute_difference_as_percent_of_the_mean_size": 8.7, "mean_absolute_difference_in_changes_between_members_as_percent_of_their_mean_size": 15.2}, "RPBE against r²SCAN+rVV10": {"on_each_member's_sign": {"agree": 3, "disagree": 0}, "on_each_pair's_order": {"agree": 3, "disagree": 0}, "mean_difference": -0.03, "mean_absolute_difference_as_percent_of_the_mean_size": 18.3, "mean_absolute_difference_in_changes_between_members_as_percent_of_their_mean_size": 28.8}}}, {"quantity": "the largest rise on the whole way from the reactants to the products, any desorption included, in eV", "methods_and_checks": ["Plane-wave PAW DFT on slabs in VASP 6.6.1, with no zero-point terms. A learned potential proposed the structures, r²SCAN+rVV10 converged them, and any other method is a single point on those. This sort of step hasn't been checked against measurements. Where 17 saddles from the same search were set against experiments, mostly for small molecules on silicon and metals, r²SCAN+rVV10's energy from the gas was off by 0.38 eV on average (70% of their mean size), and too low in 16. These checks, and any counts of repeated searches, are from calculations in our DFT code, another code. The quickest 26 of 28 steps that were searched afresh in both codes had the same sort of outcome, though in one a search found only a part of the path. Their r²SCAN+rVV10 barriers and other energies differed by a mean 0.018 eV (under 2%), and by at most 0.05 eV but for two reaction energies (0.13 and 0.28 eV), whose searches probably found different products. The other 2 weren't compared. RPBE has no dispersion term, so can put a state that dispersion binds, as it does a large adsorbed molecule, far too high. The methods' agreement is therefore also counted without it."], "members": [{"member": "F", "note": "Its own record lists a doubt. In r²SCAN+rVV10 its surface after the step lies 0.40 eV above the lowest product found, so a better way to the gas may need up to that much less.", "r²SCAN+rVV10": 1.11, "HSE06-D3(BJ)": 1.24, "rev-vdW-DF2": 0.86, "RPBE": 0.27}, {"member": "Cl", "note": "Its own record lists a doubt. In r²SCAN+rVV10 its surface after the step lies 1.23 eV above the lowest product found, so a better way to the gas may need up to that much less.", "r²SCAN+rVV10": 1.19, "HSE06-D3(BJ)": 1.48, "rev-vdW-DF2": 0.93, "RPBE": 0.7}, {"member": "Br", "note": "Its own record lists a doubt. In r²SCAN+rVV10 its surface after the step lies 0.45 eV above the lowest product found, so a better way to the gas may need up to that much less.", "r²SCAN+rVV10": 1.03, "HSE06-D3(BJ)": 1.22, "rev-vdW-DF2": 0.84, "RPBE": 0.32}], "agreement": {"margin": 0.03, "all methods but RPBE": {"on_each_member's_sign": {"agree": 3, "disagree": 0}, "on_each_pair's_order": {"agree": 2, "disagree": 0, "too_close_to_tell": 1}}, "all methods": {"on_each_member's_sign": {"agree": 3, "disagree": 0}, "on_each_pair's_order": {"agree": 2, "disagree": 1}}, "HSE06-D3(BJ) against r²SCAN+rVV10": {"on_each_member's_sign": {"agree": 3, "disagree": 0}, "on_each_pair's_order": {"agree": 2, "disagree": 0, "too_close_to_tell": 1}, "mean_difference": 0.203, "mean_absolute_difference_as_percent_of_the_mean_size": 18.3, "mean_absolute_difference_in_changes_between_members_as_percent_of_their_mean_size": 100.0}, "rev-vdW-DF2 against r²SCAN+rVV10": {"on_each_member's_sign": {"agree": 3, "disagree": 0}, "on_each_pair's_order": {"agree": 2, "disagree": 0, "too_close_to_tell": 1}, "mean_difference": -0.233, "mean_absolute_difference_as_percent_of_the_mean_size": 21.0, "mean_absolute_difference_in_changes_between_members_as_percent_of_their_mean_size": 43.7}, "RPBE against r²SCAN+rVV10": {"on_each_member's_sign": {"agree": 3, "disagree": 0}, "on_each_pair's_order": {"agree": 2, "disagree": 1}, "mean_difference": -0.68, "mean_absolute_difference_as_percent_of_the_mean_size": 61.3, "mean_absolute_difference_in_changes_between_members_as_percent_of_their_mean_size": 218.8}}}, {"quantity": "the saddle's energy from the gas, in eV", "methods_and_checks": ["Plane-wave PAW DFT on slabs in VASP 6.6.1, with no zero-point terms. A learned potential proposed the structures, r²SCAN+rVV10 converged them, and any other method is a single point on those. This sort of step hasn't been checked against measurements. Where 17 saddles from the same search were set against experiments, mostly for small molecules on silicon and metals, r²SCAN+rVV10's energy from the gas was off by 0.38 eV on average (70% of their mean size), and too low in 16. These checks, and any counts of repeated searches, are from calculations in our DFT code, another code. The quickest 26 of 28 steps that were searched afresh in both codes had the same sort of outcome, though in one a search found only a part of the path. Their r²SCAN+rVV10 barriers and other energies differed by a mean 0.018 eV (under 2%), and by at most 0.05 eV but for two reaction energies (0.13 and 0.28 eV), whose searches probably found different products. The other 2 weren't compared. RPBE has no dispersion term, so can put a state that dispersion binds, as it does a large adsorbed molecule, far too high. The methods' agreement is therefore also counted without it."]}, {"quantity": "the adsorption energy, in eV", "methods_and_checks": ["Plane-wave PAW DFT on slabs in VASP 6.6.1, with no zero-point terms. A learned potential proposed the structures, r²SCAN+rVV10 converged them, and any other method is a single point on those. This sort of step hasn't been checked against measurements. Where 17 saddles from the same search were set against experiments, mostly for small molecules on silicon and metals, r²SCAN+rVV10's energy from the gas was off by 0.38 eV on average (70% of their mean size), and too low in 16. These checks, and any counts of repeated searches, are from calculations in our DFT code, another code. The quickest 26 of 28 steps that were searched afresh in both codes had the same sort of outcome, though in one a search found only a part of the path. Their r²SCAN+rVV10 barriers and other energies differed by a mean 0.018 eV (under 2%), and by at most 0.05 eV but for two reaction energies (0.13 and 0.28 eV), whose searches probably found different products. The other 2 weren't compared. RPBE has no dispersion term, so can put a state that dispersion binds, as it does a large adsorbed molecule, far too high. The methods' agreement is therefore also counted without it."]}, {"quantity": "the reaction energy, in eV", "methods_and_checks": ["Plane-wave PAW DFT on slabs in VASP 6.6.1, with no zero-point terms. A learned potential proposed the structures, r²SCAN+rVV10 converged them, and any other method is a single point on those. This sort of step hasn't been checked against measurements. Where 17 saddles from the same search were set against experiments, mostly for small molecules on silicon and metals, r²SCAN+rVV10's energy from the gas was off by 0.38 eV on average (70% of their mean size), and too low in 16. These checks, and any counts of repeated searches, are from calculations in our DFT code, another code. The quickest 26 of 28 steps that were searched afresh in both codes had the same sort of outcome, though in one a search found only a part of the path. Their r²SCAN+rVV10 barriers and other energies differed by a mean 0.018 eV (under 2%), and by at most 0.05 eV but for two reaction energies (0.13 and 0.28 eV), whose searches probably found different products. The other 2 weren't compared. RPBE has no dispersion term, so can put a state that dispersion binds, as it does a large adsorbed molecule, far too high. The methods' agreement is therefore also counted without it."], "members": [{"member": "F", "note": "Its own record lists a doubt. It's to the lowest product found. The path's own is +0.27 eV in r²SCAN+rVV10, from a higher form of the surface. This value counts from a form of the surface 0.44 eV below the prepared one in r²SCAN+rVV10. ", "r²SCAN+rVV10": 0.31, "HSE06-D3(BJ)": 0.46, "rev-vdW-DF2": 0.09, "RPBE": -0.58}, {"member": "Cl", "note": "Its own record lists a doubt. It's to the lowest product found, which is at another bond or site than the path. The path's own is +0.66 eV in r²SCAN+rVV10, from a higher form of the surface. This value counts from a form of the surface 0.12 eV below the prepared one in r²SCAN+rVV10. ", "r²SCAN+rVV10": -0.44, "HSE06-D3(BJ)": -0.32, "rev-vdW-DF2": -0.43, "RPBE": -0.5}, {"member": "Br", "note": "Its own record lists a doubt. It's to the lowest product found. The path's own is -0.16 eV in r²SCAN+rVV10.", "r²SCAN+rVV10": -0.61, "HSE06-D3(BJ)": -0.54, "rev-vdW-DF2": -0.59, "RPBE": -0.61}], "agreement": {"margin": 0.03, "all methods but RPBE": {"on_each_member's_sign": {"agree": 3, "disagree": 0}, "on_each_pair's_order": {"agree": 3, "disagree": 0}}, "all methods": {"on_each_member's_sign": {"agree": 2, "disagree": 1}, "on_each_pair's_order": {"agree": 1, "disagree": 1, "too_close_to_tell": 1}}, "HSE06-D3(BJ) against r²SCAN+rVV10": {"on_each_member's_sign": {"agree": 3, "disagree": 0}, "on_each_pair's_order": {"agree": 3, "disagree": 0}, "mean_difference": 0.113, "mean_absolute_difference_as_percent_of_the_mean_size": 25.0, "mean_absolute_difference_in_changes_between_members_as_percent_of_their_mean_size": 8.7}, "rev-vdW-DF2 against r²SCAN+rVV10": {"on_each_member's_sign": {"agree": 3, "disagree": 0}, "on_each_pair's_order": {"agree": 3, "disagree": 0}, "mean_difference": -0.0633, "mean_absolute_difference_as_percent_of_the_mean_size": 18.4, "mean_absolute_difference_in_changes_between_members_as_percent_of_their_mean_size": 26.1}, "RPBE against r²SCAN+rVV10": {"on_each_member's_sign": {"agree": 2, "disagree": 1}, "on_each_pair's_order": {"agree": 1, "disagree": 1, "too_close_to_tell": 1}, "mean_difference": -0.317, "mean_absolute_difference_as_percent_of_the_mean_size": 69.9, "mean_absolute_difference_in_changes_between_members_as_percent_of_their_mean_size": 96.7}}}]}